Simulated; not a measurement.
{"formula": "TaI2Cl2", "space_group": "Immm", "property": "large polarons", "method": {"name": "r²SCAN+rVV10, by Fröhlich's model and Feynman's solution of it, from the band masses, the Born charges and the vibrations at Γ, with the response to a field in r²SCAN", "program": "dft", "known_error": "In our tests on six simple semiconductors and halides, the electrons' coupling lay within 20% of the value that follows from measurements in five (listed by Devreese, arXiv:cond-mat/0004497) and was half of it in CuCl (whose measured phonon we took from memory), and holes, edges of d or f bands and compounds of Pb, Bi or Po weren't tested."}, "notes": ["Spin–orbit coupling is left out. Where an edge is made of the levels of Ta or I, other than s levels, it can change that carrier's mass severalfold, and the other values change with the mass.", "Masses are in electron masses, at the polar phonons' energy from each band edge, and α is the Fröhlich coupling. The model leaves out short-range forces, which can trap a carrier whatever its α.", "Here k is in the reciprocal vectors of the cell that is given.", "The remaining notes are on the crystal's structure and ground state.", "The gap of a halide in r²SCAN+rVV10 is typically 25 to 35% too narrow, by our tests."], "caution": "Some of these results are doubtful; see the notes after them.", "structure": {"cell": {"a": 7.503, "b": 8.182, "c": 9.816}, "sites": [["Ta", "4e", 0.208, 0, 0], ["I", "4i", 0, 0, 0.231], ["I", "4j", 0.5, 0, 0.1936], ["Cl", "8n", 0.23, 0.2826, 0]], "relaxed_in": "r²SCAN+rVV10", "starting_structure": "a calculated one from the Materials Project"}, "values": {"electron_frohlich_coupling": 1.96, "electron_polaron_binding_meV": 44, "electron_polaron_mass_m_e": 2.8, "hole_frohlich_coupling": null, "hole_polaron_binding_meV": null, "hole_polaron_mass_m_e": null, "mean_longitudinal_polar_phonon_meV": 21}, "ground_state": {"method": "r²SCAN+rVV10", "program": "dft", "energy_above_hull_meV_per_atom": 0, "magnetic_order": "none"}, "notes_on_the_results": {"notes": ["ε∞ is 5.27 and ε₀ is 7.40, and 1/ε∞ − 1/ε₀, as a mean over directions, is 0.0515. The longitudinal polar modes that screen most lie between 13 and 46 meV. One mean stands for them only roughly.", "Electrons, at Γ: the conductivity mass is 1.8, and α uses ⟨√m⟩² = 2.1. Summed over the polar modes, α is 1.96, and with a mean phonon of 22 meV the length √(ħ/2mω) is 9.1 Å. The polaron is bound by 44.0 meV, and its mass is 2.8. With the band's anisotropy, the coupling adds to the polaron's mass, to first order, as α = 2.43 would in a round band. By direction and band, the masses run from about 0.78 to 5.5 or more, so one mass stands for them only roughly.", "Holes, at a point near k = (0, 0, 0.33): the conductivity mass is 3.7, and α uses ⟨√m⟩² = 7.0. Summed over the polar modes, α is 3.13, and with a mean phonon of 24 meV the length √(ħ/2mω) is 4.7 Å. The polaron is bound by 79.7 meV, and its mass is 17. With the band's anisotropy, the coupling adds to the polaron's mass, to first order, as α = 6.30 would in a round band. By direction and band, the masses run from about 1.3 to 75 or more, so one mass stands for them only roughly. The polaron's mass is unsure, since at so strong a coupling it rises steeply with any error in α, and the carrier may trap itself. Many carriers would lie further from the edge than the band was followed, so the conductivity mass and the polaron's mass are rough. None of these numbers for the holes counts as a value, since in r²SCAN+rVV10 another valley at a point near k = (0, 0.29, 0), or a flat stretch of the band, lies within 0.05 eV of their edge, and the model leaves that out.", "Each band within 0.12 eV of an edge is calculated out to 0.4 Å⁻¹ from it, and interpolated smoothly between the calculated directions. The conductivity mass is from the carriers' mean squared speed in those bands, by Boltzmann's weights. Their kT is set to two fifths of the phonons' energy, so that a parabolic band's current would be carried at that energy.", "For the coupling and the range of masses, a band is taken as a parabola in each direction, which understates α and the polaron's mass where it flattens further out. Where it doesn't reach the phonons' energy, the parabola is fitted where it comes nearest to that, and is rough. In the coupling, a split-off band counts by its Boltzmann factor at 300 K, or is left out if it's over 0.04 eV away and flat in some direction. A polaron's mass is the conductivity mass times the factor that Feynman's whole solution gives for the ellipsoid that best fits its band.", "With so narrow a calculated gap, ε∞ and a light band's mass can be far off, and the polarons' values with them."]}, "run_times": {"this_property": ["r²SCAN+rVV10 finite-difference Γ-point phonons with their ground state (10 atoms, 96 k-points): 39 s on 16 vCPUs (AMD EPYC).", "r²SCAN DFPT permittivity and Born charges with their ground state (10 atoms, 96 k-points, further k-points of its own for the field's response): 16 s on 16 vCPUs (Intel Xeon).", "r²SCAN+rVV10 single point with band energies, 2 runs (10 atoms, 3×3×3 k-mesh): 4 s (bands at 56 k-points) and 6 s (bands at 106 k-points) on 16 vCPUs (AMD EPYC).", "r²SCAN+rVV10 single point with band energies, 3 runs (10 atoms, 3×3×3 k-mesh): from 4 s (bands at 1 k-point) to 4 s (bands at 7 k-points) on 4 vCPUs (AMD EPYC), summing to 12 s.", "Together these used 18 vCPU-minutes."]}}